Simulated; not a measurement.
{"formula": "Y7Pd2S2", "space_group": "Imm2", "property": "plasma frequency and Fermi velocity", "method": {"name": "r²SCAN", "program": "The DFT code and BoltzTraP2 26.3.1", "known_error": "In our tests on 28 metals, its plasma frequencies missed the measured ones by 13% in the median and were mostly too high, most of all in the magnets Fe and FeSn, at 1.7 and 2.6 times the measured."}, "notes": ["BoltzTraP2 interpolated the bands from 144 irreducible k-points. The sums over the Fermi surface are at 300 K, without spin–orbit coupling. The plasma frequency is Drude's, unscreened. All electrons are taken to have one mean free path λ, which isn't calculated. Correlations that make electrons heavier are left out.", "These are the figures of the magnetic order that is given, and can change much with that order."], "caution": "The crystal's structure or ground state is in some doubt; see the notes after the results.", "values": {"plasma_frequency_eV": 1.91, "rms_fermi_velocity_1e5_m_per_s": 2.17, "resistivity_times_mean_free_path_1e-16_ohm_m2": 31.4, "lowest_plasma_frequency_eV": 1.04, "highest_plasma_frequency_eV": 2.81, "resistivity_times_mean_free_path_along_best_axis_1e-16_ohm_m2": 15.6, "resistivity_times_mean_free_path_along_worst_axis_1e-16_ohm_m2": 91.1, "spin_polarisation_of_current_percent": 14}, "structure": {"cell": {"a": 3.839, "b": 15.088, "c": 9.399}, "sites": [["Y", "2a", 0, 0, 0], ["Y", "4d", 0, 0.1168, 0.3836], ["Y", "4d", 0, 0.3155, 0.5952], ["Y", "4d", 0, 0.3723, 0.2299], ["Pd", "4d", 0, 0.2388, 0.8925], ["S", "2a", 0, 0, 0.6245], ["S", "2b", 0, 0.5, 0.7352]], "relaxed_in": "r²SCAN", "starting_structure": "a calculated one from the Open Quantum Materials Database"}, "ground_state": {"method": "r²SCAN", "program": "dft", "energy_above_hull_meV_per_atom": 79, "magnetic_order": "ferromagnetic", "kind_of_order_is_decided_in_this_method": false}, "notes_on_the_results": {"notes": ["The plasma frequency is 2.81 eV along a, 1.41 along b and 1.04 along c, with a root mean square of 1.91.", "The resistivity times λ is 15.6 × 10⁻¹⁶ Ω m² along a, 49.1 along b and 91.1 along c, with a harmonic mean of 31.4.", "The mean plasma frequency is 1.45 eV for the majority spin and 1.25 eV for the minority spin, which add in squares. In these sums the two spins have 0.41 and 0.32 states per eV and atom, with root-mean-square velocities of 2.19 and 2.15 × 10⁵ m/s. With one relaxation time, the current's spin polarisation is 14%, in favour of the majority spin.", "The remaining notes are on the crystal's structure and ground state.", "The magnetic order is undecided, since a rougher run with opposed spins, which are slight within the atomic spheres, ended near or below parallel spins and wasn't followed up. DFT often gives a metal weak moments that the real one lacks, so this one's may not be real."]}, "run_times": {"this_property": ["r²SCAN single point with band energies, 3 runs (11 atoms, 320 k-points, spin-polarised): from 66 s (bands at 60 k-points) to 93 s (bands at 320 k-points) on 16 vCPUs (AMD EPYC), summing to 3.9 min.", "BoltzTraP2, band interpolation and Boltzmann transport, 2 runs (11 atoms): 6 s (16 bands, 60 irreducible k-points) and 7 s (17 bands, 144 irreducible k-points) on 4 vCPUs (AMD EPYC).", "Together these used 62 vCPU-minutes."]}}